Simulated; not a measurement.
{"formula": "LiInTeSe", "space_group": "Cc", "property": "effective masses", "method": {"name": "r²SCAN+rVV10 without spin–orbit coupling or phonons, as the bare bands' conductivity masses, averaged over each edge's carriers at 300 K", "program": "The DFT code and BoltzTraP2 26.3.1", "known_error": "In our tests against HSE06 with spin–orbit coupling, r²SCAN's mean masses were 8% off for the electrons of 12 semiconductors and 13% off for the holes of nine, which were mostly too light."}, "notes": ["A carrier's mass is the harmonic mean over directions.", "The distance to the next band is the least at one k-point, among the states within 0.1 eV of the edge.", "Spin–orbit coupling on its heavy atoms can change the masses markedly.", "The remaining notes are on the crystal's structure and ground state.", "The gap in r²SCAN+rVV10 is typically 20 to 30% too narrow, by our tests.", "With spin–orbit coupling a gap in r²SCAN+rVV10 is usually too narrow, so it needn't be nearer the real one than the gap without."], "structure": {"cell": {"a": 8.766, "b": 8.769, "c": 7.408, "beta": 125.15}, "sites": [["Li", "4a", 0, 0.145, 0], ["In", "4a", 0.0274, 0.3822, 0.5004], ["Te", "4a", 0.1392, 0.117, 0.7511], ["Se", "4a", 0.1472, 0.3748, 0.2497]], "relaxed_in": "r²SCAN+rVV10", "starting_structure": "a calculated one from the Open Quantum Materials Database"}, "values": {"electron_mass_mₑ": 0.26, "electron_masses_by_direction_mₑ": {"at 8° from [10−1]": 0.23, "along b": 0.25, "at 3° from [101]": 0.3}, "electron_density_of_states_mass_mₑ": 0.24, "effective_density_of_conduction_states_at_300_K_per_cm3": 3e+18, "conduction_bottom_at": "Γ", "distance_to_the_next_conduction_band_eV": 0.94, "hole_mass_mₑ": 0.62, "hole_masses_by_direction_mₑ": {"at 8° from c": 0.26, "along b": 1.4, "at 8° from the normal to the bc plane": 3.6}, "hole_density_of_states_mass_mₑ": 1.0, "effective_density_of_valence_states_at_300_K_per_cm3": 2.6e+19, "valence_top_at": "Γ", "distance_to_the_next_valence_band_eV": 0.15}, "ground_state": {"method": "r²SCAN+rVV10", "program": "dft", "energy_above_hull_meV_per_atom": 7, "magnetic_order": "none"}, "run_times": {"this_property": ["r²SCAN+rVV10 single point with band energies, 2 runs (8 atoms, 36 k-points): 20 s (bands at 5 k-points) and 29 s (bands at 72 k-points) on 4 vCPUs (Intel Xeon).", "r²SCAN+rVV10 single point with band energies, 4 runs (8 atoms, 36 k-points): from 8 s (bands at 261 k-points) to 23 s (bands at 297 k-points) on 16 vCPUs, summing to 67 s.", "BoltzTraP2, band interpolation and Boltzmann transport (8 atoms, 5 bands, 603 irreducible k-points): 24 s on 4 vCPUs (AMD EPYC).", "Together these used 23 vCPU-minutes."]}}